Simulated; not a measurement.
{"formula": "Fe3B7O13F", "space_group": "R3c", "property": "refractive index and optical absorption", "method": {"name": "r²SCAN+U by independent particles, moved to HSE06's gap, without excitons, local fields, phonons or spin–orbit coupling", "program": "dft", "known_error": "We have no test on magnets, and in our tests on 54 other crystals with direct gaps over 1.2 eV, it missed the refractive index measured below the gap by 3% on average."}, "notes": ["In a magnet one shift for all transitions is crude, and those within an ion's own shell, which colour many such crystals, are missing.", "The onsets share the error of HSE06's gap. In our tests on 44 magnetic insulators of 3d metals, HSE06 missed the measured gap, mostly an edge of absorption, by 0.7 eV on average, and was usually too wide.", "The remaining notes are on the crystal's structure and ground state.", "In our tests on oxides, the gap in r²SCAN with a U missed measured ones by 0.5 eV on average, and was about as often too wide as too narrow.", "r²SCAN+U can choose the wrong magnetic order, or give one to a crystal that really has none."], "caution": "Some of these results are doubtful; see the notes after them.", "values": {"refractive_index_at_long_wavelengths": 1.68, "electronic_permittivity": 2.82, "refractive_index_at_589_nm": 1.7, "refractive_index_at_589_nm_by_polarisation": {"across c": 1.7, "along c": 1.68}, "birefringence_at_long_wavelengths": 0.018, "birefringence_at_589_nm": 0.018, "abbe_number": 63, "onset_of_direct_absorption_at_1_per_μm_eV": 4.51, "onset_above_band_gap_eV": 0.39, "onset_of_direct_absorption_at_10_per_μm_eV": 6.5, "direct_absorption_at_589_nm_per_μm": 0, "efficiency_of_an_ideal_solar_cell_0.5_μm_thick_by_direct_absorption_percent": 0.0}, "structure": {"cell": {"a": 8.563, "c": 21.191}, "sites": [["Fe", "18b", 0.0542, 0.5246, 0], ["B", "6a", 0, 0, 0.1123], ["B", "18b", 0.005, 0.4989, 0.2594], ["B", "18b", 0.0995, 0.204, 0.4808], ["O", "6a", 0, 0, 0.497], ["O", "18b", 0.0256, 0.2272, 0.9229], ["O", "18b", 0.0258, 0.4439, 0.6976], ["O", "18b", 0.0722, 0.3745, 0.1389], ["O", "18b", 0.1609, 0.0027, 0.6149], ["F", "6a", 0, 0, 0.3103]], "relaxed_in": "r²SCAN+U (U = 2.5 eV on Fe)", "starting_structure": "a guess, made by putting other elements into another crystal's structure, and relaxing or resizing it with learned potentials"}, "ground_state": {"method": "r²SCAN+U", "program": "dft", "energy_above_hull_meV_per_atom": 0, "magnetic_order": "antiferromagnetic", "kind_of_order_is_decided_in_this_method": false}, "notes_on_the_results": {"notes": ["Every transition is moved up by 0.77 eV, which makes the least direct gap 4.12 eV, as in HSE06. That is also its band gap.", "The transition across r²SCAN+U's least direct gap, at Γ, is forbidden or nearly so: its Kane energy 2|p|²/m is under 0.01 eV. No transition at that point up to 3.0 eV higher has a mean Kane energy of 1 eV.", "Direct absorption that is under 1 per μm, but can still matter in a thick piece, begins at the least direct gap of 4.12 eV.", "Some polarisation reaches 1 per μm at 4.19 eV, but from 4.87 to 5.27 eV none does, and only at 5.30 eV do they all. By axis, it is first reached at 4.77 eV across c and 4.21 eV along c. In between, the strongest absorption falls back to 0.00 per μm, at 5.11 eV.", "A weaker band lies below the main absorption, and the onset at 1 per μm may be either's.", "The remaining notes are on the crystal's structure and ground state.", "The magnetic order is undecided, since the lowest states are too close to rank with confidence."]}, "run_times": {"this_property": ["HSE06 single point with band energies (48 atoms, 16 k-points, bands at 3 k-points, spin-polarised): 3.6 min on 16 vCPUs (AMD EPYC).", "r²SCAN+U single point with independent-particle optics (48 atoms, 108 k-points, 296 bands, k·p interpolation between the k-points, spin-polarised): 7.4 min on 16 vCPUs (AMD EPYC).", "r²SCAN+U single point with independent-particle optics (48 atoms, 108 k-points, 1 k-point for the optics, 97 empty bands, spin-polarised): 9.3 min on 16 vCPUs (AMD EPYC).", "Together these used 5.4 vCPU-hours."]}}